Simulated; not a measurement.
{"formula": "SrAgTeF", "space_group": "P4/nmm", "property": "lattice thermal conductivity", "of": {"temperature_K": 300}, "method": {"name": "the phonons' Boltzmann equation with three-phonon, four-phonon and isotope scattering, and wave-like tunnelling between branches, on forces from r²SCAN", "program": "The DFT code, phono3py 4.13 and FourPhonon 1.3, with our own scripts for the force constants", "known_error": "In our tests near 300 K, some in PBEsol, crystals that were too anharmonic for this method or had imaginary modes came out at 0.3 to 4 times the measured value."}, "notes": ["The crystal is taken as perfectly ordered, and any mixing of its elements on one kind of site, as in a solid solution, would usually lower the conductivity, and greatly if their masses differ widely.", "Wavevectors q are in the reciprocal axes of the conventional cell.", "The values leave out spin–orbit coupling.", "The remaining notes are on the crystal's structure and ground state.", "r²SCAN puts Cu's and Ag's filled d levels too high, so such a compound's gap is typically 0.6 to 1.1 eV too narrow, and can close.", "With spin–orbit coupling a gap in r²SCAN is usually too narrow, so it needn't be nearer the real one than the gap without."], "caution": "Some of these results are doubtful; see the notes after them.", "structure": {"origin_choice": 2, "cell": {"a": 4.333, "c": 9.697}, "sites": [["Ag", "2a", 0.75, 0.25, 0], ["Sr", "2c", 0.25, 0.25, 0.3657], ["Te", "2c", 0.25, 0.25, 0.8013], ["F", "2b", 0.75, 0.25, 0.5]], "relaxed_in": "r²SCAN", "starting_structure": "a calculated one from the Materials Project"}, "values": {"conductivity_W_per_m_K": null}, "ground_state": {"method": "r²SCAN", "program": "dft", "energy_above_hull_meV_per_atom": 0, "magnetic_order": "none"}, "notes_on_the_results": {"notes": ["The conductivity isn't settled, since at 300 K the calculated widths of its phonons are on average 9.7% of their frequencies, and we trust this perturbation theory only up to 8%. The fitted force constants give no imaginary phonon.", "The solution itself came to 0.84 W/(m K), as a mean over directions. That and the figures below may be far off, and count as no values. In our tests, crystals that were too anharmonic mostly came out at 0.4 to 0.9 times their measured conductivities, but CuI at 4 times. The force constants were fitted to the forces in 90 randomly displaced supercells, with Born charges found by perturbation theory with r²SCAN.", "By direction, the solution came to 0.93 W/(m K) in the plane of a and b, and 0.64 along c.", "The heat capacity is 1.75 MJ/(m³ K). In displacements as large as classical thermal motion's, the cubic forces are 25% of the harmonic ones. The strongest bonds set that figure, which says little of a loosely held atom. Over all the modes, most of which carry little heat, the phonons' widths are on average 9.7% of their frequencies. Four-phonon collisions make 22% of the scattering of those that carry the heat.", "Half of the heat is carried by phonons below 42 cm⁻¹, and nine tenths below 237, in a spectrum that reaches 340 and whose widest gap runs from 164 to 189. Half is carried by free paths of over 4.1 nm, in modes that hold 1.8% of the heat capacity. Half is carried by phonons that are faster than 1.6 km/s, and half by those that live longer than 2.4 ps. These medians follow whichever modes still carry the heat, so more scattering can raise them.", "By frequency, in steps of 50 cm⁻¹ from zero, the shares of the heat are 53, 19, 9, 2, 9 and 7%, with 1% above 300. By branch, counted from the lowest at each wavevector, the first 6 carry 15, 14, 23, 1, 1 and 0%, and the other 18 together 46%.", "These are the 8 modes with the largest shares of the heat on this mesh of 1,183 wavevectors, each with its number of equivalent wavevectors, its frequency, speed and lifetime, and their joint share: branch 3 at q = (0, 0, 1/7), ×2, 15 cm⁻¹, 3.1 km/s, 100 ps, 7.8%; branch 3 at q = (1/13, 0, 0), ×4, 22 cm⁻¹, 3.5 km/s, 23 ps, 6.0%; branch 3 at q = (1/13, 0, 1/7), ×8, 28 cm⁻¹, 3.2 km/s, 9.7 ps, 3.5%; branch 1 at q = (1/13, 0, 1/7), ×8, 13 cm⁻¹, 1.6 km/s, 30 ps, 2.8%; branch 2 at q = (1/13, 1/13, 0), ×4, 18 cm⁻¹, 1.9 km/s, 28 ps, 1.9%; branch 2 at q = (1/13, 1/13, 1/7), ×8, 20 cm⁻¹, 1.9 km/s, 13 ps, 1.4%; branch 24 at q = (1/13, 0, 1/7), ×8, 296 cm⁻¹, 9.1 km/s, 0.79 ps, 1.4%; branch 3 at q = (1/13, 1/13, 0), ×4, 29 cm⁻¹, 2.9 km/s, 7.5 ps, 1.2%. The modes nearest Γ also stand for the longer waves that the mesh misses, so their shares, and those of the lowest frequencies, depend on the mesh. The four-phonon rates are sampled at random, so the lifetime and share of a mode that is scattered mostly that way can be far off.", "It would be 31% higher without four-phonon scattering, the same with one isotope of each element, and 1% lower by relaxation times, which treat every collision as resisting the flow. Tunnelling between modes gives 16% of it, or 0.13 W/(m K), which is left out of the shares of the heat above. Our own correction for the longest sound waves, which phono3py's mesh samples poorly, gives 9% of the conductivity. In grains of 100 nm, whose walls scatter every phonon, it is 0.72 W/(m K), or 86% as much. Of the heat in those grains, tunnelling aside, half is carried below 78 cm⁻¹ and nine tenths below 248, and the lowest three branches carry 43%. With the bulk crystal's tunnelling, the conductivity within such a grain is 0.84 W/(m K) along a, 0.84 along b and 0.47 along c. Tunnelling isn't calculated again for the mean values without four-phonon scattering, with one isotope of each element and in grains, but is held at 0.13 W/(m K).", "By the fitted force constants, the lowest optical mode at Γ is 52 cm⁻¹, moving the atoms mostly perpendicular to c, with 61% of its kinetic energy on Ag and 29% on Sr; and the lowest mode of the waves that double the cell, at Z, is 31 cm⁻¹, moving the atoms mostly perpendicular to c, with 73% of its kinetic energy on Ag and 25% on Te. Under 40 cm⁻¹ the fit can be off by tens of cm⁻¹, and can hide a weak instability.", "At 300 K its phonons are strongly damped. Heat then also shifts their frequencies, which is left out, and can change the value by a third or more.", "A separate calculation of its harmonic spectrum, by frozen waves, found no imaginary mode at its own wavevectors."]}, "run_times": {"this_property": ["Drawing of randomly displaced supercells: 1 s on 4 vCPUs (AMD EPYC).", "r²SCAN single point, 48 runs: from 10 s (40 atoms, 2×2×2 k-mesh) to 35 s (40 atoms, 3×3×3 k-mesh) on 16 vCPUs (AMD EPYC), summing to 11 min.", "r²SCAN single point, 46 runs: from 21 s (24 atoms, 12 k-points) to 43 s (32 atoms, 12 k-points) on 4 vCPUs (AMD EPYC), summing to 23 min.", "r²SCAN DFPT permittivity and Born charges with their ground state (8 atoms, 100 k-points, further k-points of its own for the field's response): 26 s on 16 vCPUs (AMD EPYC).", "phono3py and FourPhonon, phonon Boltzmann transport with three-phonon scattering and randomly sampled four-phonon processes, after a fit of force constants to given forces (8 atoms, 1,183 three-phonon q-points): 1.9 min on 16 vCPUs (AMD EPYC).", "Together these used 5.1 vCPU-hours."]}}